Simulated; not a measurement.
{"formula": "BaYMnSe4", "space_group": "P-1", "property": "lattice thermal conductivity", "of": {"temperature_K": 300}, "method": {"name": "harmonic phonons by finite displacements in r²SCAN+rVV10", "program": "Our DFT code for the forces and phonopy 4.13 for the interpolation, with our own scripts for the force constants and sums", "known_error": "In our tests of r²SCAN, 11 of 136 crystals with a measured structure had an imaginary mode, and in 7 crystals whose lowest mode was at 20i to 73i cm⁻¹, VASP's lay within 9 cm⁻¹ of it."}, "notes": ["Wavevectors q are in the reciprocal axes of the conventional cell.", "The remaining notes are on the crystal's structure and ground state.", "Without a U, the gap in r²SCAN+rVV10 of a compound with moments on an open d shell can be several times too narrow.", "r²SCAN+rVV10 can choose the wrong magnetic order, or give one to a crystal that really has none."], "values": {"conductivity_W_per_m_K": null}, "structure": {"cell": {"a": 6.173, "b": 7.076, "c": 8.938, "alpha": 107.71, "beta": 90.03, "gamma": 91.77}, "sites": [["Ba", "2i", 0.2494, 0.2446, 0.4418], ["Y", "2i", 0.2299, 0.2415, 0.9378], ["Mn", "2i", 0.2611, 0.744, 0.8227], ["Se", "2i", 0.0126, 0.521, 0.2226], ["Se", "2i", 0.243, 0.9414, 0.0953], ["Se", "2i", 0.2523, 0.9326, 0.6363], ["Se", "2i", 0.4869, 0.5215, 0.2168]], "relaxed_in": "r²SCAN+rVV10", "starting_structure": "a calculated one from the Alexandria database"}, "ground_state": {"method": "r²SCAN+rVV10", "program": "our DFT code", "energy_above_hull_meV_per_atom": 89, "magnetic_order": "antiferromagnetic"}, "notes_on_the_results": {"notes": ["No conductivity was calculated, since the Boltzmann equation needs every phonon to be real.", "There are imaginary modes at 2 of the 8 wavevectors that were calculated. The lowest calculated mode is 19i cm⁻¹ at q = (1/2, 0, 0). It has 62% of its kinetic energy on Se and 32% on Y. Se moves furthest. So the crystal would probably distort at 0 K, unless zero-point motion prevents it. Heat can make such a structure stable, which harmonic phonons can't show. The interpolation between the waves goes down to 47i cm⁻¹, which may be its own error.", "The remaining notes are on the crystal's structure and ground state.", "The crystal's relaxation began in space group P2_1/m with 14 atoms in the primitive cell, and didn't keep that symmetry."]}, "run_times": {"this_property": ["Our DFT code, r²SCAN+rVV10 single point, 190 runs (spin-polarised): from 50 s (28 atoms, 96 k-points) to 12 min (56 atoms, 48 k-points) on 16 vCPUs, summing to 13 h.", "Our DFT code, PBEsol+U single point, 3 runs (28 atoms, spin-polarised): from 15 s (12 k-points) to 44 s (64 k-points) on 16 vCPUs, summing to 77 s.", "Our DFT code, PBEsol+U relaxation (28 atoms, 36 k-points, spin-polarised, 9 steps): 35 s on 16 vCPUs (AMD EPYC).", "Our DFT code, PBEsol+U single point with band energies, 2 runs (28 atoms, 60 k-points, spin-polarised): 2.4 min (bands at 16 k-points) and 2.5 min (bands at 144 k-points) on 16 vCPUs (Intel Xeon).", "Our DFT code, PBEsol+U DFPT permittivity and Born charges with their ground state (28 atoms, 60 k-points, spin-polarised): 2.7 h on 32 vCPUs (Intel Xeon).", "phonopy, phonon spectrum and thermal properties from given force constants (14 atoms): 5 s on 4 vCPUs (AMD EPYC).", "phonopy, phonon density of states from given force constants (14 atoms): 3 s on 4 vCPUs (AMD EPYC).", "Together these used 290 vCPU-hours."]}}